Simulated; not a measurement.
{"material": "amorphous GeO₂ on GaN", "family": "amorphous insulators on GaN and silicon carbide", "design": {"channel": "GaN", "host": "Ge", "guest": null, "share": 0.3, "nitrogen": 0}, "what": "one cell of amorphous GeO₂", "formula": "Ge38O76", "method": "Quenched from the melt with the learned potential PET-MAD, which also gave the vibrations, and relaxed with its cell in r²SCAN (our DFT code). The gap with vibrations is from one snapshot, so its difference from the gap at rest is noisy. A gap is at Γ. It passes over one filled level for every 20 anions, and up to as many empty ones that are spread over fewer than ten atoms. The optical permittivity is from r²SCAN in VASP.", "check_against_measurements": {"summary": "Barriers for holes were compared with 18 photoemission values from three groups, mostly of simple oxides on GaN. A change of insulator within one group's values was 0.63 eV off, against 1.03 eV for predicting no change, but among the metal oxides alone it was hardly better than predicting no change. Barriers for electrons failed the same check (1.6 eV off, no better than no change), and oxynitrides, the interface's own dipole and the other properties are unchecked.", "properties": {"barrier for holes": {"bar": "missed, with an error in a change of 0.63 eV, where 0.5 was allowed and predicting no change gives 1.03", "least_change_taken_as_resolved": "0.65 eV"}}, "failed": {"barrier for electrons": "an error in a change of 1.63 eV, against a bar of 0.50 and 1.60 for predicting no change"}}, "known_limit": "Against 12 measured cases on GaN and SiC, ten of this method's conduction edges were within about 0.8 eV, as often high as low. MgO's was about 3 eV too low, and that of an oxide of Al and Ti 1.5 eV too high. So a change in the barrier for electrons between insulators was no better than predicting none.", "caveats": ["By our own rule, a cell is partly crystallised if its cations' strongest Bragg peak is over half a perfect crystal's. Glassy ones have 0.15 to 0.4 of it, and some lie between.", "The hybrid's gaps of these glasses can miss those of real films by about 2 eV either way. Silica's is 9.9 eV against a measured 8.9 (Afanas'ev and Stesmans, 2000), and MgO's barriers on GaN are 2.3 eV for holes and 0.1 for electrons, against a measured 1.2 and 2.8 (Supardan and colleagues, 2019)."], "quench_ps": 14.7, "partly_crystallised": false, "density_g_cm3": 3.577, "optical_permittivity_zz": 2.585, "gap_ev": {"r2scan": 3.616, "hse06": 4.833, "dielectric_dependent_pbe0": 7.052, "dielectric_dependent_pbe0_with_vibrations": 6.702}, "cations": {"Ge": {"anions_around": 4.105, "median_bond_angstrom": 1.751}}, "largest_force_left_ev_angstrom": 0.059, "structure_from_learned_potential": {"lattice_angstrom": [[12.229, 0.0, 0.0], [0.0, 12.229, 0.0], [0.0, 0.0, 12.229]], "sites_fractional": [["Ge", 0.0208, 0.0491, 0.4019], ["Ge", 0.6095, 0.9965, 0.9438], ["Ge", 0.0467, 0.3618, 0.8431], ["Ge", 0.1604, 0.8804, 0.5315], ["Ge", 0.9202, 0.2613, 0.4649], ["O", 0.7499, 0.5143, 0.1394], ["O", 0.64, 0.1027, 0.3469], ["O", 0.4028, 0.4478, 0.8347], ["Ge", 0.6516, 0.0802, 0.6836], ["O", 0.571, 0.7178, 0.1087], ["O", 0.14, 0.5939, 0.1377], ["O", 0.4739, 0.253, 0.4171], ["Ge", 0.8691, 0.5525, 0.2065], ["O", 0.2537, 0.4497, 0.263], ["O", 0.6536, 0.3323, 0.2892], ["O", 0.0546, 0.0072, 0.845], ["O", 0.6843, 0.9609, 0.8232], ["O", 0.5343, 0.8886, 0.2993], ["O", 0.1881, 0.3578, 0.8255], ["Ge", 0.8945, 0.7948, 0.9584], ["O", 0.6284, 0.146, 0.5593], ["Ge", 0.3878, 0.7599, 0.5961], ["Ge", 0.1825, 0.5715, 0.2752], ["Ge", 0.2644, 0.7986, 0.218], ["O", 0.6578, 0.9345, 0.061], ["O", 0.8129, 0.6159, 0.7243], ["O", 0.5144, 0.0557, 0.7168], ["O", 0.0106, 0.7122, 0.9755], ["O", 0.9684, 0.2509, 0.7925], ["Ge", 0.8533, 0.4982, 0.7913], ["O", 0.876, 0.8325, 0.8214], ["Ge", 0.8159, 0.9037, 0.5181], ["Ge", 0.676, 0.6279, 0.6828], ["O", 0.8966, 0.992, 0.4472], ["O", 0.4453, 0.6495, 0.9307], ["O", 0.9673, 0.3927, 0.4775], ["O", 0.7509, 0.9674, 0.6378], ["Ge", 0.9593, 0.526, 0.4301], ["O", 0.7704, 0.7419, 0.0036], ["Ge", 0.3489, 0.4432, 0.155], ["O", 0.5901, 0.6645, 0.3544], ["Ge", 0.0553, 0.7062, 0.1127], ["O", 0.4134, 0.5697, 0.1516], ["Ge", 0.5097, 0.5315, 0.8797], ["Ge", 0.2716, 0.4565, 0.8914], ["O", 0.2658, 0.6951, 0.6566], ["O", 0.9931, 0.4766, 0.7768], ["O", 0.2635, 0.6853, 0.3076], ["O", 0.2847, 0.4158, 0.0294], ["Ge", 0.0171, 0.3489, 0.1141], ["Ge", 0.7585, 0.8604, 0.7473], ["O", 0.6356, 0.1343, 0.9638], ["O", 0.5857, 0.4678, 0.9842], ["O", 0.4323, 0.8317, 0.7159], ["O", 0.6586, 0.7686, 0.7062], ["O", 0.9303, 0.2322, 0.1213], ["Ge", 0.4237, 0.9037, 0.3955], ["O", 0.8631, 0.1083, 0.9484], ["O", 0.0859, 0.0812, 0.0484], ["O", 0.7351, 0.8001, 0.2339], ["O", 0.7842, 0.3859, 0.7354], ["O", 0.7132, 0.8367, 0.4543], ["O", 0.2939, 0.0133, 0.7862], ["O", 0.1228, 0.2704, 0.1794], ["O", 0.05, 0.6931, 0.7298], ["O", 0.2102, 0.5849, 0.8688], ["O", 0.8462, 0.228, 0.3484], ["O", 0.0707, 0.7732, 0.5021], ["Ge", 0.7249, 0.4535, 0.0116], ["Ge", 0.5402, 0.1306, 0.4464], ["Ge", 0.6364, 0.7983, 0.3392], ["O", 0.8453, 0.5513, 0.3472], ["O", 0.1986, 0.8146, 0.8509], ["O", 0.9715, 0.451, 0.199], ["O", 0.9369, 0.5965, 0.5503], ["O", 0.8757, 0.8114, 0.6126], ["O", 0.1285, 0.8178, 0.1682], ["Ge", 0.6837, 0.8012, 0.1015], ["Ge", 0.8412, 0.2559, 0.7203], ["Ge", 0.544, 0.594, 0.4702], ["Ge", 0.7614, 0.1781, 0.0243], ["O", 0.436, 0.035, 0.4537], ["O", 0.9291, 0.6797, 0.1786], ["O", 0.0838, 0.5669, 0.3758], ["O", 0.4763, 0.954, 0.9154], ["O", 0.767, 0.3183, 0.9972], ["O", 0.1375, 0.9777, 0.4313], ["O", 0.9303, 0.9124, 0.0307], ["O", 0.3434, 0.7826, 0.0985], ["O", 0.74, 0.1437, 0.1603], ["O", 0.4977, 0.4739, 0.4081], ["Ge", 0.5172, 0.3575, 0.3297], ["Ge", 0.1884, 0.6918, 0.7753], ["Ge", 0.9819, 0.0293, 0.9653], ["Ge", 0.989, 0.7157, 0.6043], ["O", 0.7384, 0.1647, 0.7606], ["O", 0.2985, 0.8557, 0.5178], ["O", 0.4467, 0.6268, 0.5713], ["O", 0.0376, 0.1799, 0.4538], ["O", 0.4445, 0.3502, 0.205], ["O", 0.0306, 0.395, 0.9819], ["O", 0.4829, 0.8113, 0.4897], ["Ge", 0.1693, 0.9415, 0.7903], ["Ge", 0.7191, 0.2046, 0.2863], ["O", 0.0123, 0.0505, 0.26], ["O", 0.6646, 0.5793, 0.5507], ["Ge", 0.4271, 0.9583, 0.7791], ["O", 0.8157, 0.5232, 0.9264], ["Ge", 0.0435, 0.1492, 0.1655], ["Ge", 0.4403, 0.6825, 0.0705], ["O", 0.5975, 0.5505, 0.7716], ["O", 0.856, 0.2188, 0.584], ["O", 0.3144, 0.9044, 0.2985], ["O", 0.1172, 0.9297, 0.6575]]}, "structure_after_r2scan": {"lattice_angstrom": [[11.997, -0.094, -0.257], [-0.094, 12.522, -0.143], [-0.257, -0.143, 12.294]], "sites_fractional": [["Ge", 0.0094, 0.0535, 0.4231], ["Ge", 0.6258, 0.0042, 0.9381], ["Ge", 0.0424, 0.358, 0.8392], ["Ge", 0.1489, 0.8791, 0.5413], ["Ge", 0.9159, 0.2723, 0.4682], ["O", 0.7414, 0.5135, 0.1386], ["O", 0.627, 0.1141, 0.333], ["O", 0.3972, 0.4509, 0.8268], ["Ge", 0.6543, 0.0674, 0.6742], ["O", 0.56, 0.7489, 0.1118], ["O", 0.1395, 0.5914, 0.1372], ["O", 0.478, 0.2616, 0.4229], ["Ge", 0.8669, 0.5489, 0.2057], ["O", 0.2629, 0.4538, 0.256], ["O", 0.6583, 0.3396, 0.3014], ["O", 0.069, 0.0078, 0.8632], ["O", 0.6902, 0.962, 0.8145], ["O", 0.5462, 0.8983, 0.3093], ["O", 0.1847, 0.3622, 0.8202], ["Ge", 0.8942, 0.7947, 0.9594], ["O", 0.6353, 0.1296, 0.5492], ["Ge", 0.3821, 0.7658, 0.5943], ["Ge", 0.1902, 0.5704, 0.2732], ["Ge", 0.2674, 0.7904, 0.2196], ["O", 0.6788, 0.9433, 0.0541], ["O", 0.8102, 0.6028, 0.7185], ["O", 0.5145, 0.0504, 0.7059], ["O", 0.0076, 0.71, 0.9791], ["O", 0.9665, 0.2511, 0.7759], ["Ge", 0.8446, 0.4957, 0.7991], ["O", 0.8789, 0.8307, 0.8235], ["Ge", 0.8169, 0.887, 0.5178], ["Ge", 0.6707, 0.6264, 0.679], ["O", 0.8864, 0.98, 0.4464], ["O", 0.4553, 0.6479, 0.9291], ["O", 0.9951, 0.3853, 0.4445], ["O", 0.7471, 0.9517, 0.6304], ["Ge", 0.9723, 0.5205, 0.4259], ["O", 0.7656, 0.7456, 0.0002], ["Ge", 0.3579, 0.4464, 0.1506], ["O", 0.5699, 0.6714, 0.3425], ["Ge", 0.0522, 0.6999, 0.1165], ["O", 0.4346, 0.5653, 0.1437], ["Ge", 0.5103, 0.5305, 0.8727], ["Ge", 0.2696, 0.4606, 0.8883], ["O", 0.2654, 0.6952, 0.6613], ["O", 0.9855, 0.4734, 0.7837], ["O", 0.2784, 0.6803, 0.3062], ["O", 0.2875, 0.4205, 0.0246], ["Ge", 0.0129, 0.3441, 0.1128], ["Ge", 0.7598, 0.8565, 0.7446], ["O", 0.6544, 0.1393, 0.9521], ["O", 0.5856, 0.4579, 0.9707], ["O", 0.4337, 0.8303, 0.7188], ["O", 0.6565, 0.7617, 0.7139], ["O", 0.9261, 0.2271, 0.1259], ["Ge", 0.4314, 0.9098, 0.396], ["O", 0.8745, 0.107, 0.9544], ["O", 0.0897, 0.0755, 0.0745], ["O", 0.7383, 0.804, 0.2305], ["O", 0.7672, 0.378, 0.768], ["O", 0.7236, 0.8057, 0.4491], ["O", 0.2965, 0.0083, 0.784], ["O", 0.1197, 0.2755, 0.1886], ["O", 0.0492, 0.6884, 0.7335], ["O", 0.2128, 0.5884, 0.872], ["O", 0.8471, 0.2221, 0.3504], ["O", 0.0574, 0.7727, 0.5042], ["Ge", 0.7262, 0.4508, 0.0092], ["Ge", 0.5375, 0.1359, 0.4393], ["Ge", 0.6378, 0.7946, 0.3305], ["O", 0.8515, 0.5457, 0.3458], ["O", 0.2035, 0.813, 0.8568], ["O", 0.9683, 0.4503, 0.1884], ["O", 0.9496, 0.5815, 0.5507], ["O", 0.8726, 0.7986, 0.6168], ["O", 0.1257, 0.8092, 0.1787], ["Ge", 0.6864, 0.8121, 0.0967], ["Ge", 0.831, 0.2651, 0.7138], ["Ge", 0.5326, 0.6026, 0.4587], ["Ge", 0.7786, 0.1854, 0.029], ["O", 0.4282, 0.044, 0.4403], ["O", 0.9257, 0.6737, 0.1796], ["O", 0.0935, 0.5719, 0.3732], ["O", 0.4882, 0.9617, 0.9111], ["O", 0.7819, 0.3236, 0.0028], ["O", 0.1278, 0.9834, 0.4527], ["O", 0.9347, 0.9101, 0.0339], ["O", 0.3309, 0.7648, 0.095], ["O", 0.7267, 0.1577, 0.1557], ["O", 0.4908, 0.4791, 0.4007], ["Ge", 0.518, 0.3607, 0.3326], ["Ge", 0.192, 0.6921, 0.7789], ["Ge", 0.9904, 0.0256, 0.9774], ["Ge", 0.9877, 0.706, 0.6062], ["O", 0.7536, 0.1519, 0.7412], ["O", 0.2871, 0.8549, 0.5243], ["O", 0.4306, 0.6372, 0.5505], ["O", 0.0112, 0.1717, 0.4994], ["O", 0.4478, 0.3501, 0.203], ["O", 0.0317, 0.3747, 0.98], ["O", 0.482, 0.8275, 0.4993], ["Ge", 0.1717, 0.9359, 0.7984], ["Ge", 0.7148, 0.2118, 0.2844], ["O", 0.0117, 0.0688, 0.2833], ["O", 0.6545, 0.5893, 0.5434], ["Ge", 0.432, 0.9578, 0.776], ["O", 0.8134, 0.5301, 0.9325], ["Ge", 0.044, 0.1528, 0.1816], ["Ge", 0.4407, 0.6801, 0.0675], ["O", 0.5886, 0.5497, 0.7605], ["O", 0.8302, 0.2931, 0.5757], ["O", 0.3179, 0.8978, 0.2989], ["O", 0.1052, 0.9184, 0.6696]]}, "run_times": ["r²SCAN and HSE06 on the channel's crystal in our DFT code (4 atoms): 11 s on 16 vCPUs (Intel Xeon).", "melt, quench and vibrations of the glass with PET-MAD, 6 runs (114 atoms): 2,234 to 2,953 s each on 4 vCPUs (AMD EPYC).", "r²SCAN relaxation of the glass in our DFT code, 6 runs (114 atoms): 148 to 634 s each on 16 vCPUs (AMD EPYC, Intel Xeon).", "levels of the glass in our DFT code, once with HSE06 and twice with dielectric-dependent PBE0, 6 runs (114 atoms): 408 to 4,064 s each on 16 vCPUs (AMD EPYC, Intel Xeon).", "melt and quench of the insulator on the channel with PET-MAD, 10 runs (297 atoms): 1,083 to 3,598 s each on 16 vCPUs (AMD EPYC).", "r²SCAN relaxation of the stack in our DFT code, 10 runs (387 atoms): 411 to 898 s each on 16 vCPUs (AMD EPYC, Intel Xeon)."]}